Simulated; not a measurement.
{"series": "Guests making the same hops into vacancies of amorphous Ta₄N₅, in which only the guest changes", "guest": "Re", "host": "amorphous Ta₄N₅", "what": "One Re atom on a site of Ta, hopping into a vacancy of that site's element beside it. A real glass needn't diffuse by vacancies, which can close up, above all when it's warm.", "method": "Plane-wave PAW DFT in our DFT code, in neutral cells at the host's own lattice, with a Gaussian smearing of 0.1 eV and no vibrational terms. r²SCAN relaxed the atoms to about 0.025 eV/Å, and ran climbing-image elastic bands to 0.06, at the one k-point (¼, ¼, ¼) and without the program's default test that a top has only one unstable direction. Its energies are single points with a search for lower electronic states, on a shifted 2×2×2 mesh, with a smooth cutoff centred on 510 eV, and are extrapolated to no smearing. PBEsol and RPBE have the same structures, scaled to the host's volume in that functional, with no relaxation or search of their own, so a very low barrier can come out negative. They start from r²SCAN's state, or for a foreign guest from V to Ni afresh, with a moment on it.", "search": "The learned potential PET-MAD-S 1.6 tried 24 random vacancies, each with up to three of its nearest like atoms. 24 stayed open at both ends of a hop with a barrier, and each took its easiest such hop. r²SCAN ran 12 of them for the host's own atom, and these are among those that it confirmed. So they aren't a fair sample of all its sites, and probably favour that atom over a guest. A guest starts from that atom's band. The potential also relaxed three bowed paths for it, and r²SCAN ran the lowest that went another way, if that was about as low. Other neighbours' hops, and the vacancy's way back round the guest, weren't tried.", "definitions": "The substitution energy is that of exchanging a host atom for the guest, with both elements as reservoirs. It and the binding count from any lower state to which the host relaxed once its atom was put back (host_settled_by_eV). A vacancy's formation energy is against its own element too. The binding is positive where the guest makes the vacancy cheaper to form. The barrier is the path's top over its start. The activation over the host's own atom is the guest's barrier, less that atom's on the same hop and less the binding. An element's reference is its crystal, relaxed in each functional: hexagonal close-packed Re; body-centred cubic Ta. A rate is (kT/h) exp(−barrier/kT), with that prefactor assumed, for a guest that is already at the start. It ignores the hop back, and so is no rate of diffusion. Neighbours lie within 0.45 Å of the sum of the two covalent radii. Charges and volumes are Bader's, and are null where the program warned of unstable basins at or beside the guest, and for Be, whose charges proved erratic. Moments are Hirshfeld's, and in a host that is otherwise no magnet a small one on the cell alone may be an artefact. atoms_near lists those within 3.6 Å of the guest, by their x, y and z from it in Å. band is at the one k-point, and gives each image's distance of the guest from its start in Å, and its energy in eV. Of the other bands, an unfinished one was usually stopped as too high, so its top is no saddle, and one to no well ends under 0.05 eV below its top. band's_warnings are the program's own codes. estimated_change_at_a_relaxed_volume_eV comes from the pressures and the bulk modulus, and isn't included in any value.", "lab_check": "This sort of host hasn't been checked. In metallic glasses, changes between guests in the main method's mean activation over the host's own atom missed those in measured activation energies of diffusion by 105% of their size.", "known_errors": "Sites differ, and one guest's barriers in one host scatter by a median 60% of their mean. A missed path leaves a barrier too high. Twice as many bowed paths from another seed moved 48 barriers by a mean of 0.000 eV (0.0% of their mean size). Going from the one k-point to the mesh moved 1309 barriers of voids and vacancies by a mean of 0.05 eV (5% of their mean size), and a 3×3×3 mesh then moved 16 voids' barriers by a mean of 0.02 eV (1% of their mean size). VASP's r²SCAN, on the same structures, differed from 23 barriers by a mean of 0.005 eV (0.5% of their mean size). The test of a top's order left 13 voids' barriers unchanged, 12 of them in metallic glasses. Three more, in trial cells of nitrides, gave no comparison, as the repeat found a lower start. No larger cell was tried.", "the_host": {"cells": "3 periodic cells with no surface, chosen from four or five for a low energy and no strong Bragg peak, though so small a cell can be partly ordered or demixed. Learned potentials quenched them from the melt (NEP89, under 1 GPa, at about 600 K/ps), with springs to keep hot anions from pairing. The learned PET-MAD-S 1.6 annealed each briefly and kept whichever of 330 or more local disturbances, swaps of unlike atoms among them, lowered it, and r²SCAN relaxed it to about zero stress. Such a glass can still settle further, and a deposited film can be more porous, less pure or crystalline.", "atoms_in_a_cell": {"N": 65, "Ta": 52}, "in_r²SCAN_without_spin": {"density_g_cm3": 12.26, "one_cell's_rough_bulk_modulus_GPa": 240, "states_at_the_Fermi_level_per_eV_and_atom": 0.22, "mean_Bader_charges_e": {"N": -1.66, "Ta": 2.08}}}, "over_the_hops": {"on_Ta_sites": {"substitution_energy_eV": {"count": 4, "mean": {"r²SCAN": 2.55, "PBEsol": 2.55, "RPBE": 2.45}, "r²SCAN's_range": [2.12, 2.93], "r²SCAN's_standard_error": 0.17, "methods'_agreement_beyond_0.05_eV": {"on_each_member's_sign": {"agree": 4, "disagree": 0}, "on_each_pair's_order": {"agree": 6, "disagree": 0}}}, "binding_to_the_vacancy_eV": {"count": 3, "mean": {"r²SCAN": -0.33, "PBEsol": -0.27, "RPBE": -0.23}, "r²SCAN's_range": [-0.67, 0.09], "r²SCAN's_standard_error": 0.22, "methods'_agreement_beyond_0.05_eV": {"on_each_member's_sign": {"agree": 2, "disagree": 0, "too_close_to_tell": 1}, "on_each_pair's_order": {"agree": 3, "disagree": 0}}}, "barrier_eV": {"count": 4, "mean": {"PBEsol": 1.34, "RPBE": 1.41}, "r²SCAN's_range": [1.2, 1.74], "r²SCAN's_standard_error": 0.11, "methods'_agreement_beyond_0.05_eV": {"on_each_member's_sign": {"agree": 4, "disagree": 0}, "on_each_pair's_order": {"agree": 4, "disagree": 1, "too_close_to_tell": 1}}}, "activation_over_the_host's_own_atom_eV": {"count": 3, "mean": {"r²SCAN": 0.54, "PBEsol": 0.35, "RPBE": 0.4}, "r²SCAN's_range": [-0.09, 0.92], "r²SCAN's_standard_error": 0.32, "methods'_agreement_beyond_0.05_eV": {"on_each_member's_sign": {"agree": 3, "disagree": 0}, "on_each_pair's_order": {"agree": 3, "disagree": 0}}}}}, "hops": [{"hop": 1, "cell": 1, "between_sites_of": "Ta", "barrier_eV": {"PBEsol": 1.48, "RPBE": 1.45}, "end_over_start_eV": {"r²SCAN": 0.49, "PBEsol": 0.4, "RPBE": 0.54}, "substitution_energy_eV": {"r²SCAN": 2.93, "PBEsol": 2.99, "RPBE": 2.83}, "binding_to_the_vacancy_eV": {"r²SCAN": -0.67, "PBEsol": -0.5, "RPBE": -0.46}, "activation_over_the_host's_own_atom_eV": {"PBEsol": 0.49, "RPBE": 0.57}, "barrier_of_the_host's_own_atom_eV": {"r²SCAN": 1.34, "PBEsol": 1.49, "RPBE": 1.34}, "vacancy's_formation_energy_with_no_guest_eV": {"PBEsol": 1.95, "RPBE": 0.97}, "log10_of_the_hop's_rate_per_s": {"100 °C": {"r²SCAN": -6.6, "PBEsol": -7.1, "RPBE": -6.7, "spread": 0.5}, "400 °C": {"r²SCAN": 2.4, "PBEsol": 2.1, "RPBE": 2.3, "spread": 0.3}}, "in_r²SCAN": {"with_no_vacancy": {"distance_from_the_site_Å": 0.3, "neighbours": {"N": {"count": 6, "shortest_Å": 2.08, "mean_Å": 2.22}, "Ta": {"count": 7, "shortest_Å": 2.76, "mean_Å": 3.05}}, "charge_e": 1.19, "volume_Å³": 14.4, "moment_μB": 0.0}, "at_the_start": {"neighbours": {"N": {"count": 5, "shortest_Å": 1.95, "mean_Å": 2.11}, "Ta": {"count": 6, "shortest_Å": 2.69, "mean_Å": 3.11}}, "charge_e": 1.47, "volume_Å³": 14.3, "moment_μB": 0.0}, "at_the_top": {"neighbours": {"N": {"count": 5, "shortest_Å": 1.88, "mean_Å": 2.15}, "Ta": {"count": 7, "shortest_Å": 3.03, "mean_Å": 3.27}}, "charge_e": 1.66, "volume_Å³": 14.6, "moment_μB": 0.7, "cell's_moment_μB": 0.8, "moment's_size_in_each_method_μB": {"r²SCAN": 0.7, "PBEsol": 0.0, "RPBE": 0.0}}, "moving_most_across_the_top": "the guest", "at_the_end": {"neighbours": {"N": {"count": 5, "shortest_Å": 1.88, "mean_Å": 2.05}, "Ta": {"count": 8, "shortest_Å": 2.83, "mean_Å": 3.26}}, "charge_e": 1.66, "volume_Å³": 13.6, "moment_μB": 0.0}, "jump_Å": 2.09, "neighbours_left_behind": 8, "other_atoms_that_moved_over_1_Å": [], "band": [[0.0, 0.0], [0.3, 0.37], [0.9, 1.53], [1.4, 0.78], [1.5, 0.66], [1.6, 0.75], [2.1, 0.68], [2.1, 0.59]], "moved_with_spin": false, "rise_in_the_cell's_pressure_from_start_to_top_GPa": -0.01, "estimated_change_at_a_relaxed_volume_eV": {"barrier": 0.0}}}, {"hop": 2, "cell": 1, "between_sites_of": "Ta", "no_binding": "The guest's places with and without the vacancy are 1.5 Å apart, so the difference between two sites might count as binding.", "doubts": ["At the start, the guest lies over 1 Å from its place in the hop of the host's own atom."], "barrier_eV": {"r²SCAN": 1.74, "PBEsol": 1.52, "RPBE": 1.73}, "end_over_start_eV": {"r²SCAN": -0.05, "PBEsol": -0.1, "RPBE": 0.04}, "substitution_energy_eV": {"r²SCAN": 2.12, "PBEsol": 2.18, "RPBE": 2.06}, "barrier_of_the_host's_own_atom_eV": {"r²SCAN": 0.24, "PBEsol": 0.23, "RPBE": 0.36}, "vacancy's_formation_energy_with_no_guest_eV": {"r²SCAN": 3.36, "PBEsol": 3.97, "RPBE": 2.84}, "log10_of_the_hop's_rate_per_s": {"100 °C": {"r²SCAN": -10.6, "PBEsol": -7.7, "RPBE": -10.5, "spread": 2.9}, "400 °C": {"r²SCAN": 0.1, "PBEsol": 1.7, "RPBE": 0.2, "spread": 1.6}}, "in_r²SCAN": {"with_no_vacancy": {"distance_from_the_site_Å": 0.0, "neighbours": {"N": {"count": 5, "shortest_Å": 2.14, "mean_Å": 2.23}, "Ta": {"count": 9, "shortest_Å": 2.58, "mean_Å": 3.16}}, "charge_e": 0.7, "volume_Å³": 16.3, "moment_μB": 0.0}, "at_the_start": {"neighbours": {"N": {"count": 4, "shortest_Å": 1.98, "mean_Å": 2.04}, "Ta": {"count": 6, "shortest_Å": 2.46, "mean_Å": 3.19}}, "charge_e": 1.03, "volume_Å³": 17.1, "moment_μB": 0.0, "atoms_near": "N 0.83 -0.34 -1.76; N -0.17 -0.65 1.89; N 1.86 0.79 0.46; N -1.90 -0.75 -0.58; Ta -1.85 1.46 -0.70; Ta 1.26 0.87 2.43; N -1.20 0.91 -2.75; Ta -1.79 0.36 2.75; Ta -1.85 -1.01 -2.61; N -0.42 1.96 2.72; N 2.81 -1.76 0.93; Ta 0.83 1.34 -3.16"}, "at_the_top": {"neighbours": {"N": {"count": 5, "shortest_Å": 1.9, "mean_Å": 2.13}, "Ta": {"count": 4, "shortest_Å": 2.81, "mean_Å": 3.16}}, "charge_e": 1.64, "volume_Å³": 15.6, "moment_μB": 0.6, "cell's_moment_μB": 0.5, "moment's_size_in_each_method_μB": {"r²SCAN": 0.6, "PBEsol": 0.0, "RPBE": 0.4}, "atoms_near": "N 0.37 -1.17 -1.45; N -0.82 0.12 1.79; N 1.00 1.73 0.16; N 1.86 -0.69 0.89; N -2.40 0.42 -0.86; Ta 0.60 1.65 2.19; N -0.57 -2.79 0.56; Ta 2.90 0.82 -0.01; Ta 1.86 -0.84 -2.62; Ta -0.83 -3.07 -1.45"}, "moving_most_across_the_top": "the guest", "at_the_end": {"neighbours": {"N": {"count": 5, "shortest_Å": 1.96, "mean_Å": 2.05}, "Ta": {"count": 6, "shortest_Å": 2.76, "mean_Å": 3.11}}, "charge_e": 1.57, "volume_Å³": 13.8, "moment_μB": 0.0}, "jump_Å": 1.89, "neighbours_left_behind": 5, "other_atoms_that_moved_over_1_Å": ["N 1.7"], "band": [[0.0, 0.0], [0.0, 0.23], [0.1, 0.57], [0.3, 0.84], [0.4, 1.02], [0.5, 1.07], [0.7, 1.31], [1.1, 1.79], [1.5, 1.37], [1.8, 0.25], [1.9, 0.03]], "moved_with_spin": false, "rise_in_the_cell's_pressure_from_start_to_top_GPa": -0.55, "estimated_change_at_a_relaxed_volume_eV": {"barrier": -0.01}}}, {"hop": 3, "cell": 3, "between_sites_of": "Ta", "barrier_eV": {"r²SCAN": 1.2, "PBEsol": 1.08, "RPBE": 1.34}, "end_over_start_eV": {"r²SCAN": 0.6, "PBEsol": 0.55, "RPBE": 0.72}, "substitution_energy_eV": {"r²SCAN": 2.52, "PBEsol": 2.46, "RPBE": 2.4}, "binding_to_the_vacancy_eV": {"r²SCAN": -0.42, "PBEsol": -0.27, "RPBE": -0.28}, "activation_over_the_host's_own_atom_eV": {"r²SCAN": 0.92, "PBEsol": 0.68, "RPBE": 0.82}, "barrier_of_the_host's_own_atom_eV": {"r²SCAN": 0.69, "PBEsol": 0.67, "RPBE": 0.8}, "vacancy's_formation_energy_with_no_guest_eV": {"r²SCAN": 1.88, "PBEsol": 2.37}, "log10_of_the_hop's_rate_per_s": {"100 °C": {"r²SCAN": -3.2, "PBEsol": -1.7, "RPBE": -5.2, "spread": 3.5}, "400 °C": {"r²SCAN": 4.2, "PBEsol": 5.0, "RPBE": 3.1, "spread": 1.9}}, "in_r²SCAN": {"with_no_vacancy": {"distance_from_the_site_Å": 0.1, "neighbours": {"N": {"count": 5, "shortest_Å": 1.99, "mean_Å": 2.12}, "Ta": {"count": 6, "shortest_Å": 2.61, "mean_Å": 2.92}}, "charge_e": 1.07, "volume_Å³": 14.7, "moment_μB": 0.0}, "at_the_start": {"neighbours": {"N": {"count": 5, "shortest_Å": 1.93, "mean_Å": 2.07}, "Ta": {"count": 6, "shortest_Å": 2.61, "mean_Å": 3.03}}, "charge_e": 1.42, "volume_Å³": 13.8, "moment_μB": 0.0}, "at_the_top": {"neighbours": {"N": {"count": 4, "shortest_Å": 1.93, "mean_Å": 2.05}, "Ta": {"count": 6, "shortest_Å": 2.62, "mean_Å": 3.14}}, "charge_e": 1.45, "volume_Å³": 14.6, "moment_μB": 0.0, "atoms_near": "N -0.80 1.46 0.97; N 0.25 0.22 -1.91; N 1.02 -0.67 1.61; N -1.40 -1.80 -0.37; Ta -0.26 -2.27 1.28; N 1.72 2.04 -0.04; Ta -0.23 0.44 2.75; N 2.35 -1.20 -1.19; Ta -3.02 -0.90 0.30; Ta 1.15 -1.32 -2.80; N -2.09 1.82 -1.84; Ta 0.50 2.99 1.48; Ta -0.81 1.18 -3.26"}, "moving_most_across_the_top": "the guest", "at_the_end": {"neighbours": {"N": {"count": 5, "shortest_Å": 1.88, "mean_Å": 2.02}, "Ta": {"count": 7, "shortest_Å": 2.85, "mean_Å": 3.3}}, "charge_e": 1.91, "volume_Å³": 12.9, "moment_μB": 0.6, "cell's_moment_μB": 0.5, "moment's_size_in_each_method_μB": {"r²SCAN": 0.6, "PBEsol": 0.0, "RPBE": 0.0}}, "jump_Å": 1.87, "neighbours_left_behind": 6, "other_atoms_that_moved_over_1_Å": [], "band": [[0.0, 0.0], [0.4, 0.35], [0.7, 0.72], [1.1, 1.24], [1.5, 0.88], [1.7, 0.76], [1.9, 0.57]], "moved_with_spin": false, "rise_in_the_cell's_pressure_from_start_to_top_GPa": -1.39, "estimated_change_at_a_relaxed_volume_eV": {"barrier": -0.05}}}, {"hop": 4, "cell": 3, "between_sites_of": "Ta", "barrier_eV": {"r²SCAN": 1.38, "PBEsol": 1.26, "RPBE": 1.14}, "end_over_start_eV": {"r²SCAN": 0.14, "PBEsol": -0.29, "RPBE": 0.02}, "substitution_energy_eV": {"r²SCAN": 2.64, "PBEsol": 2.58, "RPBE": 2.49}, "binding_to_the_vacancy_eV": {"r²SCAN": 0.09, "PBEsol": -0.02, "RPBE": 0.05}, "activation_over_the_host's_own_atom_eV": {"r²SCAN": -0.09, "PBEsol": -0.11, "RPBE": -0.19}, "barrier_of_the_host's_own_atom_eV": {"r²SCAN": 1.38, "PBEsol": 1.4, "RPBE": 1.28}, "vacancy's_formation_energy_with_no_guest_eV": {"r²SCAN": 1.38, "PBEsol": 1.85, "RPBE": 1.02}, "log10_of_the_hop's_rate_per_s": {"100 °C": {"r²SCAN": -5.8, "PBEsol": -4.1, "RPBE": -2.5, "spread": 3.3}, "400 °C": {"r²SCAN": 2.8, "PBEsol": 3.7, "RPBE": 4.6, "spread": 1.8}}, "in_r²SCAN": {"with_no_vacancy": {"distance_from_the_site_Å": 0.1, "neighbours": {"N": {"count": 6, "shortest_Å": 2.06, "mean_Å": 2.22}, "Ta": {"count": 8, "shortest_Å": 2.78, "mean_Å": 3.06}}, "charge_e": 1.14, "volume_Å³": 14.3, "moment_μB": 0.0}, "at_the_start": {"neighbours": {"N": {"count": 6, "shortest_Å": 2.03, "mean_Å": 2.2}, "Ta": {"count": 7, "shortest_Å": 2.79, "mean_Å": 3.05}}, "charge_e": 1.24, "volume_Å³": 14.5, "moment_μB": 0.0, "atoms_near": "N 1.89 -0.13 0.71; N -0.57 0.71 1.94; N -2.10 -0.09 -0.61; N -0.30 -1.68 1.38; N 1.13 1.75 -0.78; N 0.64 -0.54 -2.28; Ta -2.25 1.39 0.89; Ta -1.55 -2.34 -0.11; Ta 2.50 0.04 -1.38; Ta -1.36 -0.44 -2.68; Ta 1.20 0.01 2.82; N 0.09 -3.03 -1.15; Ta -1.75 -0.88 2.73; Ta 2.70 1.87 0.89"}, "at_the_top": {"neighbours": {"N": {"count": 5, "shortest_Å": 2.0, "mean_Å": 2.17}, "Ta": {"count": 5, "shortest_Å": 2.55, "mean_Å": 2.83}}, "charge_e": 1.05, "volume_Å³": 14.6, "moment_μB": 0.5, "cell's_moment_μB": 0.8, "moment's_size_in_each_method_μB": {"r²SCAN": 0.5, "PBEsol": 0.0, "RPBE": 0.1}}, "moving_most_across_the_top": "N, 2.4 Å from the guest", "at_the_end": {"neighbours": {"N": {"count": 5, "shortest_Å": 1.94, "mean_Å": 2.02}, "Ta": {"count": 7, "shortest_Å": 2.83, "mean_Å": 3.08}}, "charge_e": 1.71, "volume_Å³": 12.6, "moment_μB": 0.0}, "jump_Å": 2.54, "neighbours_left_behind": 8, "other_atoms_that_moved_over_1_Å": [], "band": [[0.0, 0.0], [0.4, 0.82], [1.0], [1.1, 1.46], [1.3, 1.09], [2.1, 0.66], [2.5, 0.12], [2.5, 0.19]], "band's_warnings": ["neb_end_point"], "moved_with_spin": false, "rise_in_the_cell's_pressure_from_start_to_top_GPa": 1.22, "estimated_change_at_a_relaxed_volume_eV": {"barrier": -0.01}}}], "run_times": ["r²SCAN relaxations and elastic bands in our DFT code, for a hop into a vacancy, 4 runs (116 atoms): 47 to 61 s each on one H200.", "searches for lower electronic states, and single points in r²SCAN, PBEsol and RPBE, in our DFT code, 5 runs (116 to 117 atoms): 42 to 170 s each on one H200.", "a search for paths on the learned potential PET-MAD-S 1.6, 4 runs (116 atoms): 372 to 503 s each on 4 vCPUs (AMD EPYC).", "r²SCAN relaxations and elastic bands in our DFT code, for a hop into a vacancy, 4 runs (116 atoms): 45 to 94 s each on one H100.", "searches for lower electronic states, and single points in r²SCAN, PBEsol and RPBE, in our DFT code, 7 runs (116 to 117 atoms): 46 to 178 s each on one H100.", "r²SCAN relaxations in our DFT code, of a guest on the host's site, 4 runs (117 atoms): 155 to 253 s each on 8 vCPUs (AMD EPYC).", "searches for lower electronic states, and single points in r²SCAN, PBEsol and RPBE, in our DFT code, 3 runs (117 atoms): 916 to 1,400 s each on 16 vCPUs (AMD EPYC, Intel Xeon).", "r²SCAN relaxation of an element's crystal in our DFT code, 2 runs (1 to 2 atoms): 11 to 13 s each on 8 vCPUs (AMD EPYC).", "PBEsol relaxation of an element's crystal in our DFT code, 2 runs (1 to 2 atoms): 8 to 9 s each on 8 vCPUs (AMD EPYC).", "RPBE relaxation of an element's crystal in our DFT code, 2 runs (1 to 2 atoms): 9 to 10 s each on 8 vCPUs (AMD EPYC)."]}